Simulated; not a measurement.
{"formula": "VO2", "space_group": "P2_1/c", "property": "barrier to an ion's migration", "of": {"ion": "O", "charge": -2, "mechanism": "vacancy", "path": "the easiest"}, "method": {"name": "r²SCAN+U (U = 1 eV on V) in a supercell, on paths from nudged elastic bands in the learned potential PET-OMat", "program": "The DFT code, with UPET 0.3.1 and ASE 3.30 for the paths", "known_error": "For doubly charged ions in magnets we have compared only two barriers with measurements, and r²SCAN+U was within the measured range for Co in CoO, and 0.4 eV above it for Ni in NiO, where half of that came from a saddle that ended in a higher electronic state."}, "notes": ["The barrier is the least energy, above the lowest form of one isolated vacancy, at which the hops that were found join into an endless path. The energy to make the vacancy, its binding to other defects, and zero-point motion are left out.", "The supercell has 72 atoms and repeats every 8.9 Å, with the crystal's lattice held. The vacancy is made by removing O²⁻, against a uniform background charge, so no polaron goes with it.", "The potential's own values come from structures that the learned potential PET-OMat relaxed and DFT didn't. The potential was trained on PBE, and has no notion of charge.", "An element's sites are numbered in the order in which the structure lists them.", "Fixed settings of the search for hops, unless a run says otherwise: BFGS relaxes the defect's forms to 0.015 eV/Å or for 150 steps, whichever comes first. A band starts with 5 to 9 images between its ends, and has springs of 1 eV/Å² and the improved tangent. FIRE moves it to 0.3 eV/Å or for 25 steps, and then, with its top image climbing and looser limits for the others, to 0.04 eV/Å or for 80 steps. A band that passes a resting place is split there. A top image that hasn't settled is then moved on its own, by BFGS. A hop is given up if its ends relax to other places, if over 0.12 eV/Å is left on its top image, or if an atom jumps over 2.2 Å between images. In a larger cell BFGS relaxes each form and saddle to 0.01 eV/Å or for 110 steps, with a saddle kept from moving along its band. Any band still running 120 minutes into the search is stopped, and so is any relaxation at 180 minutes.", "Fixed settings of DFT's correction of a hop: it takes up to 10 quasi-Newton steps, which start from the potential's force constants and move no atom over 0.2 Å. They end once the next is predicted to change the energy by under 0.02 eV, or 0.06 after the last that is allowed, and that change is added. A saddle whose first forces reach 0.15 eV/Å (rms) is also tested by a step off it.", "The remaining notes are on the crystal's structure and ground state.", "r²SCAN+U can choose the wrong magnetic order, or give one to a crystal that really has none.", "A U can give moments to a compound with one d electron that really has none, as it does the metal SrVO₃, and VO₂, whose ions really pair."], "caution": "Some of these results are doubtful; see the notes after them.", "values": {"barrier_eV": 0.6, "path_crosses_the_crystal": "along ⟨110⟩, or along a like direction in a separate row", "hops_calculated_in_DFT": [{"between": "O2 and O2", "length_Å": 2.56, "direction": "along ⟨1 2 −1⟩", "saddle_above_the_lowest_form_eV": 0.06}, {"between": "O1 and O1", "length_Å": 2.51, "direction": "along ⟨1 2 −1⟩", "saddle_above_the_lowest_form_eV": 0.08}, {"between": "O1 and O2", "length_Å": 2.71, "saddle_above_the_lowest_form_eV": 0.6}, {"between": "O1 and O2", "length_Å": 2.72, "saddle_above_the_lowest_form_eV": 0.6}, {"between": "O1 and O1", "length_Å": 2.71, "direction": "in the bc plane", "saddle_above_the_lowest_form_eV": 0.64}, {"between": "O2 and O2", "length_Å": 2.71, "direction": "in the bc plane", "saddle_above_the_lowest_form_eV": 0.78}, {"between": "O1 and O2", "length_Å": 2.73, "saddle_above_the_lowest_form_eV": 0.79}, {"between": "O2 and O2", "length_Å": 2.68, "saddle_above_the_lowest_form_eV": 0.84}, {"between": "O1 and O2", "length_Å": 2.72, "saddle_above_the_lowest_form_eV": 0.85}, {"between": "O1 and O1", "length_Å": 2.75, "saddle_above_the_lowest_form_eV": 0.85}], "energy_above_the_lowest_form_eV": {"O1": 0.0, "O2": 0.03}, "neighbours_of_the_moving_ion": {"at_the_limiting_saddle": "1 V at 1.70 Å, 1 more V at 2.27 Å and 5 O at 2.42 to 2.73 Å", "nearest_other_atom_there": "V at 2.44 Å", "nearest_V_there_had_they_not_moved": "1.48 Å", "nearest_V_when_it_is_on_its_lattice_site": "3 at 1.80 to 2.03 Å"}, "by_the_learned_potential_alone": {"barrier_without_size_correction_eV": 1.09, "energies_along_the_limiting_hop_without_size_correction_eV": [0.0, 0.39, 0.87, 1.09, 0.92, 0.35, 0.0], "limiting_hop_bows_by_Å": 0.3}}, "structure": {"cell": {"a": 5.362, "b": 4.458, "c": 5.351, "beta": 111.95}, "sites": [["V", "4e", 0.2482, 0.01, 0.2363], ["O", "4e", 0.1021, 0.7019, 0.4053], ["O", "4e", 0.4018, 0.2006, 0.6085]], "relaxed_in": "r²SCAN+U (U = 1 eV on V)", "starting_structure": "a measured one from the Crystallography Open Database"}, "ground_state": {"method": "r²SCAN+U", "program": "dft", "energy_above_hull_meV_per_atom": 0, "magnetic_order": "ferromagnetic", "kind_of_order_is_decided_in_this_method": false}, "notes_on_the_results": {"notes": ["As the potential relaxes it in this supercell, without DFT, the vacancy is lowest at O2. It is as low at O1.", "The barrier isn't corrected for the strain between the defect and its periodic copies, which is often worth 0.1 eV. The potential's correction, from a cell of 288 atoms (13.4 Å), wasn't applied, since the potential is too far from r²SCAN+U here. By a sum over point charges, the charge's interaction with its copies makes the barrier too high by about 0.6 eV divided by the static permittivity, which wasn't calculated.", "The supercell's net moment is 24.0 μB with the vacancy at rest, and 24.0 at the saddle. Each was started from one pattern of spins, and other states of the spins or orbitals, which weren't searched, could shift the barrier.", "On the potential's vacancy and saddle, r²SCAN+U found forces of 0.44 eV/Å (rms). Relaxing them in r²SCAN+U moved atoms by up to 0.16 Å. That took 3 steps for the vacancy and 3 steps for the saddle.", "By the potential alone, on structures that it relaxed and with its size corrections, joining hops into one network in the bc plane takes no more than its own easiest path.", "Joining hops into one network in all three directions takes 0.64 eV, by a calculation that rests partly on structures which only the potential relaxed.", "To the potential this lattice is squeezed, with a mean pressure of 10.2 GPa, which can shift its own values. PET-OMat learned the oxides and fluorides of V with a Hubbard U. PET-OMat takes no spins as input, and learned mostly from parallel ones.", "In the supercell the potential has 1.09 eV for the saddle that limits its own easiest path, and on the same structures, with no atom moved, a second potential, MACE-MPA-0, has 0.87 eV.", "The search follows a limited number of forms and hops, and can miss a lower path. Of 18 candidate hops, 10 were followed to a saddle.", "The remaining notes are on the crystal's structure and ground state.", "The magnetic order is undecided, since the lowest states are too close to rank with confidence.", "The gap depends on the order: in r²SCAN+U and on the same k-points, another state, with opposed spins and no net moment, has a gap that is 0.41 eV wider."]}, "run_times": {"this_property": ["The learned potential PET-OMat, relaxations and nudged elastic bands for a vacancy's hops (71 atoms, at least 10 paths, minima and saddles relaxed again with 287 atoms): 3.6 min on 16 vCPUs (AMD EPYC).", "The learned potential PET-OMat, finite-difference Hessian to precondition DFT's steps, 12 runs (71 atoms): 30 to 61 s each on 4 vCPUs (AMD EPYC), summing to 8.1 min.", "r²SCAN+U single point, 67 runs (71 atoms, 6 k-points, spin-polarised, charged cell): 37 s to 5.1 min each on 16 vCPUs, summing to 2.0 h.", "Together these used 33 vCPU-hours."]}}